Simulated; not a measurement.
{"formula": "VO2", "space_group": "Pnma", "property": "surface energy and work function", "of": {"face": "(0 0 1)", "termination": "O, with O at 0.45 Å and V at 0.57 Å beneath it as cut"}, "method": {"name": "r²SCAN on a slab", "program": "dft", "known_error": "In our r²SCAN tests on four faces of Fe and Ni, work functions were 0.25 to 1.0 eV too low, and Fe's mean surface energy matched measurement; other magnets' are untested."}, "notes": ["The slab was started in the crystal's magnetic order, and no other was tried at the face.", "The surface stress is rough: in our test on one face of a metal, it went from 0.8 to 1.9 N/m with the mesh and the thickness.", "The moments are sizes, for each element's outermost atoms, however deep those lie. Each is within a sphere whose radius is about 0.4 of its atom's shortest bond, so a change in that bond at the face changes the value by that alone.", "The cut breaks 7.6 V–O (1.84 Å) bonds per nm², for the two new faces together.", "The slab's atoms weren't shaken in DFT, so any distortion that orders the orbitals at the face may have been missed. In our tests with a U on six faces whose ions have a choice of orbitals, shaking lowered two surface energies, by 12 and 23%.", "The slab is bare and stoichiometric. A learned potential (PET-OMat) chose its cut and starting positions, from which r²SCAN relaxed it. A reconstruction may have been missed, and no other thickness was tried.", "The remaining notes are on the crystal's structure and ground state.", "A real form can lie above another if it is made at high pressure or temperature. DFT can also misrank two forms, as r²SCAN puts rutile above anatase, and hcp Co above bcc.", "Without a U, r²SCAN can turn an insulating oxide or halide with moments into a metal.", "r²SCAN can give a metal moments that are too large, or that the real one lacks, and can choose the wrong order."], "caution": "Some of these results are doubtful; see the notes after them.", "values": {"surface_energy_J_per_m2": 0.53, "work_function_eV": 5.73, "tensile_surface_stress_averaged_over_directions_N_per_m": -1.6, "outer_atoms_move_out_from_slab_middle_A": {"O": -0.11}, "moment_within_spheres_of_topmost_atoms_μB": {"V": 0.72}, "their_moment_within_spheres_in_the_crystal_μB": {"V": 0.85}}, "measured": ["Measured on VO2 (P21/c): work function 4.81 eV."], "structure": {"cell": {"a": 9.291, "b": 2.835, "c": 4.804}, "sites": [["V", "4c", 0.1371, 0.25, 0.0932], ["O", "4c", 0.2675, 0.25, 0.3803], ["O", "4c", 0.4778, 0.25, 0.713]], "relaxed_in": "r²SCAN", "starting_structure": "a measured one from the Crystallography Open Database", "slab": {"atoms": 36, "thickness_A": 14.4, "surface_cell": {"a": 2.84, "b": 9.29, "gamma": 90.0}}}, "ground_state": {"method": "r²SCAN", "program": "dft", "energy_above_hull_meV_per_atom": 68, "magnetic_order": "ferromagnetic"}, "notes_on_the_results": {"notes": ["In r²SCAN+U (U = 1 eV on V) the crystal is a metal. Here it's relaxed and cut without the U, which our slabs keep only for closed shells, or for magnets with a clear gap. The slab's d or f electrons may still have settled in other orbitals than the crystal's, which isn't checked directly.", "The remaining notes are on the crystal's structure and ground state.", "Its volume ends 6% smaller than in the measured structure from which it began, which is beyond the usual error.", "The crystal lies 68 meV per atom above another structure of this formula, a measured one (COD 1530870) in space group C2/m."]}, "run_times": {"this_property": ["The learned potential PET-OMat, first guess at the structure, which DFT may not use (12 atoms): 13 s on 4 vCPUs (Intel Xeon).", "The learned potential PET-OMat, screening and relaxations of candidate slabs, 3 runs (at most 96 atoms): from 36 s (1 face) to 7.3 min (14 faces) on 16 vCPUs (AMD EPYC), summing to 9.2 min.", "r²SCAN relaxation in a fixed cell, 3 runs (spin-polarised, cell with vacuum): from 37 s (24 atoms, 104 k-points, 6 steps) to 6.1 min (72 atoms, 28 k-points, 13 steps) on 16 vCPUs (AMD EPYC), summing to 9.8 min.", "r²SCAN single point, 6 runs (spin-polarised): from 23 s (12 atoms, 1,680 k-points) to 4.5 min (72 atoms, 60 k-points, cell with vacuum) on 16 vCPUs (AMD EPYC), summing to 9.5 min.", "Together these used 7.6 vCPU-hours.", "These runs were for 3 cuts of its faces together."]}}